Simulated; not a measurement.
{"formula": "CaMg6In6", "space_group": "Immm", "property": "relaxed structure and formation energy", "method": {"name": "r²SCAN", "program": "dft", "known_error": "On alloys and other crystals with few anions or none in our tests, it missed measured formation enthalpies by 0.05 eV per atom and volumes by 1.5% on average. Its competing phases and elements may have used any of our builds. Put on one zero, their energies agreed within 0.13 meV per atom in nine of ten, but about one magnetic run in fifty ended in another state."}, "notes": ["A learned potential took the relaxation's first steps, and DFT finished it. No distortion of lower symmetry was looked for, except any that an order of spins or orbitals brings, so the crystal may be unstable against one.", "The hull is built from a list of measured and predicted phases of these elements, in the same method. Most of those were relaxed by a learned potential and then loosely by DFT, which in a few left the potential's cell as it was.", "The states at the Fermi level are averaged over about 0.1 eV.", "A label such as Mg1 counts that element's sites, in the structure's order.", "The formation energy is relative to fcc Ca, hcp Mg and tetragonal In.", "Our list of phases has no other structure of this formula, so none was compared."], "values": {"formation_energy_eV_per_atom": -0.205, "energy_above_hull_meV_per_atom": 34, "cohesive_energy_eV_per_atom": 2.26, "band_gap_eV": 0.0, "states_at_fermi_level_per_eV_per_atom": 0.31, "unenhanced_sommerfeld_coefficient_mJ_per_K2_per_mol_of_atoms": 0.72, "density_g_per_cm3": 4.64, "volume_Å3_per_atom": 24.1, "magnetic_order": "none", "dimensions_of_bonding": 3, "is_polar": false, "nearest_neighbours_Å": {"In–In": 2.95, "Mg–In": 2.99, "Ca–In": 3.4}, "neighbours": {"Ca": "8 In (2 at 3.40, 4 at 3.57 and 2 at 3.58 Å) and 12 Mg (4 at 3.87 and 8 at 3.89 Å)", "Mg1": "6 In (2 at 2.99, 2 at 3.01 and 2 at 3.24 Å), 4 Mg at 3.03 Å and 2 Ca at 3.87 Å [distorted icosahedron]", "Mg2": "6 In (2 at 2.99, 2 at 3.04 and 2 at 3.18 Å), 4 Mg (2 at 3.03 and 2 at 3.06 Å) and 2 Ca at 3.89 Å [icosahedron]", "In1": "7 In (1 at 2.95, 2 at 3.71 and 4 at 3.78 Å), 6 Mg (4 at 3.18 and 2 at 3.24 Å) and 1 Ca at 3.40 Å", "In2": "6 Mg (2 at 3.01 and 4 at 3.04 Å), 3 In (1 at 3.31 and 2 at 3.53 Å) and 1 Ca at 3.58 Å", "In3": "6 Mg at 2.99 Å, 5 In (2 at 3.53, 1 at 3.66 and 2 at 3.71 Å) and 2 Ca at 3.57 Å"}, "lowest_mixture_of_other_formulas": [{"formula": "Mg2In", "space_group": "P-62m", "share_of_atoms": 0.462, "formation_energy_eV_per_atom": -0.13, "structure_is_from": "the Materials Project"}, {"formula": "MgIn", "space_group": "P4/mmm", "share_of_atoms": 0.308, "formation_energy_eV_per_atom": -0.136, "structure_is_from": "the Materials Project"}, {"formula": "CaIn2", "space_group": "P6_3/mmc", "share_of_atoms": 0.231, "formation_energy_eV_per_atom": -0.594, "structure_is_from": "the Materials Project"}], "energy_above_that_mixture_meV_per_atom": 34}, "structure": {"cell": {"a": 6.127, "b": 9.762, "c": 10.474}, "sites": [["Ca", "2a", 0, 0, 0], ["Mg", "4h", 0, 0.2579, 0.5], ["Mg", "8k", 0.25, 0.25, 0.25], ["In", "4g", 0, 0.3487, 0], ["In", "4i", 0, 0, 0.3418], ["In", "4j", 0.5, 0, 0.1749]], "relaxed_in": "r²SCAN", "before_relaxation": {"source": "a calculated one from the Alexandria database", "space_group": "Immm", "cell": {"a": 6.083, "b": 9.923, "c": 10.585}, "sites": [["Ca", "2a", 0, 0, 0], ["Mg", "4h", 0, 0.2612, 0.5], ["Mg", "8k", 0.25, 0.25, 0.25], ["In", "4g", 0, 0.3465, 0], ["In", "4i", 0, 0, 0.3431], ["In", "4j", 0.5, 0, 0.1755]]}}, "notes_on_the_results": {"notes": ["The relaxed crystal is itself among the listed phases, one from Alexandria.", "No moments survive from a start with parallel spins."]}, "run_times": {"relaxation_and_ground_state": ["The learned potential PET-MAD, first guess at the structure, which DFT may not use (13 atoms): 10 s on 4 vCPUs (AMD EPYC).", "r²SCAN single point, 3 runs (13 atoms): from 11 s (96 k-points, light settings) to 23 s (32 k-points, spin-polarised) on 4 vCPUs (AMD EPYC), summing to 55 s.", "r²SCAN single point (13 atoms, 288 k-points): 9 s on 16 vCPUs (AMD EPYC).", "r²SCAN relaxation (13 atoms, 144 k-points, 5 steps): 9 s on 16 vCPUs (AMD EPYC).", "r²SCAN single point with band energies (13 atoms, 160 k-points, bands at 136 k-points): 21 s on 16 vCPUs (AMD EPYC).", "Together these used 15 vCPU-minutes."]}}